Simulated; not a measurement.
{"formula": "Zr3NiP2", "space_group": "Pnma", "property": "relaxed structure and formation energy", "method": {"name": "r²SCAN", "program": "dft", "known_error": "On compounds other than oxides and halides in our tests, it missed measured formation enthalpies by 0.06 eV per atom and volumes by 1.6% on average. Its competing phases and elements may have used any of our builds. Put on one zero, their energies agreed within 0.13 meV per atom in nine of ten, but about one magnetic run in fifty ended in another state."}, "notes": ["A learned potential took the relaxation's first steps, and DFT finished it. No distortion of lower symmetry was looked for, except any that an order of spins or orbitals brings, so the crystal may be unstable against one.", "The hull is built from a list of measured and predicted phases of these elements, in the same method. Most of those were relaxed by a learned potential and then loosely by DFT, which in a few left the potential's cell as it was.", "In our tests the cohesive energies of 22 transition metals missed by 0.4 eV per atom on average, and a compound carries its elements' errors in proportion.", "The states at the Fermi level are averaged over about 0.1 eV.", "A label such as Zr1 counts that element's sites, in the structure's order.", "The formation energy is relative to ω-Zr (lower in r²SCAN than its usual form), ferromagnetic fcc Ni and black P (measured enthalpies usually start from red P or else from white P, which lies higher).", "Our list of phases has no other structure of this formula, so none was compared."], "values": {"formation_energy_eV_per_atom": -1.242, "energy_above_hull_meV_per_atom": 18, "cohesive_energy_eV_per_atom": 5.99, "band_gap_eV": 0.0, "states_at_fermi_level_per_eV_per_atom": 0.56, "unenhanced_sommerfeld_coefficient_mJ_per_K2_per_mol_of_atoms": 1.31, "density_g_per_cm3": 6.51, "volume_Å3_per_atom": 16.77, "magnetic_order": "none", "dimensions_of_bonding": 3, "is_polar": false, "nearest_neighbours_Å": {"Ni–P": 2.22, "Zr–Ni": 2.67, "Zr–P": 2.69}, "neighbours": {"Zr1": "5 P (2 at 2.69, 2 at 2.73 and 1 at 2.83 Å), 1 Ni at 2.79 Å and 11 Zr at 3.32 to 3.76 Å", "Zr2": "2 Ni at 2.67 Å, 5 P (4 at 2.71 to 2.80 and 1 at 3.32 Å) and 10 Zr at 3.15 to 3.76 Å", "Zr3": "3 Ni at 2.69 Å, 5 P (2 at 2.73 and 3 at 2.80 Å) and 6 Zr at 3.15 to 3.48 Å", "Ni": "3 P (2 at 2.22 and 1 at 2.26 Å) and 6 Zr (2 at 2.67, 3 at 2.69 and 1 at 2.79 Å) [NiP₃ trigonal plane]", "P1": "1 Ni at 2.26 Å and 8 Zr (7 at 2.69 to 2.83 and 1 at 3.32 Å)", "P2": "2 Ni at 2.22 Å (112° apart) and 7 Zr (1 at 2.71, 4 at 2.73 and 2 at 2.80 Å)"}, "shortest_distances_of_other_pairs_Å": {"Ni–Ni": 3.67}, "lowest_mixture_of_other_formulas": [{"formula": "Zr2NiP", "space_group": "P2_1/m", "share_of_atoms": 0.444, "formation_energy_eV_per_atom": -1.082, "structure_is_from": "the Materials Project"}, {"formula": "Zr3P2", "space_group": "Pnma", "share_of_atoms": 0.278, "formation_energy_eV_per_atom": -1.387, "structure_is_by_analogy": true}, {"formula": "Zr2NiP2", "space_group": "P6_3/mmc", "share_of_atoms": 0.278, "formation_energy_eV_per_atom": -1.42, "structure_is_from": "the Materials Project"}], "energy_above_that_mixture_meV_per_atom": 18}, "structure": {"cell": {"a": 10.499, "b": 3.674, "c": 10.432}, "sites": [["Zr", "4c", 0.0526, 0.25, 0.1214], ["Zr", "4c", 0.2048, 0.25, 0.7955], ["Zr", "4c", 0.3795, 0.25, 0.0654], ["Ni", "4c", 0.129, 0.25, 0.3771], ["P", "4c", 0.3091, 0.25, 0.4954], ["P", "4c", 0.4705, 0.25, 0.8132]], "relaxed_in": "r²SCAN", "before_relaxation": {"source": "a calculated one from the Alexandria database", "space_group": "Pnma", "cell": {"a": 10.55, "b": 3.692, "c": 10.446}, "sites": [["Zr", "4c", 0.0518, 0.25, 0.1214], ["Zr", "4c", 0.2039, 0.25, 0.7971], ["Zr", "4c", 0.3783, 0.25, 0.0667], ["Ni", "4c", 0.1292, 0.25, 0.3771], ["P", "4c", 0.3099, 0.25, 0.4959], ["P", "4c", 0.4706, 0.25, 0.8131]]}}, "notes_on_the_results": {"notes": ["Through its 5 P, Zr1 shares edges with 11 Zr and 1 Ni, and corners with 11 Zr (Zr–P–Zr 131 to 148°) and 5 Ni. Through its 5 P, Zr2 shares a face with 1 Zr, edges with 7 Zr and 2 Ni, and corners with 16 Zr (Zr–P–Zr 83 to 151°) and 3 Ni. Through its 5 P, Zr3 shares a face with 1 Zr, edges with 8 Zr and 3 Ni, and corners with 13 Zr (Zr–P–Zr 126 to 148°) and 2 Ni. Through its 3 P, Ni shares edges with 6 Zr, and corners with 10 Zr and 2 Ni (Ni–P–Ni 112°).", "The relaxed crystal is itself among the listed phases, one from Alexandria.", "No lower state came from starting with parallel or opposed spins."]}, "run_times": {"relaxation_and_ground_state": ["The learned potential PET-OMat, first guess at the structure, which DFT may not use (24 atoms): 7 s on 4 vCPUs (Intel Xeon).", "r²SCAN single point, 12 runs: from 28 s (24 atoms, 108 k-points, light settings) to 12 min (48 atoms, 54 k-points, spin-polarised, light settings) on 4 vCPUs, summing to 28 min.", "r²SCAN relaxation (24 atoms, 90 k-points, 6 steps): 1.8 min on 4 vCPUs (Intel Xeon Platinum 8175M).", "r²SCAN single point with band energies (24 atoms, 108 k-points, bands at 138 k-points): 72 s on 4 vCPUs (Intel Xeon 6975P-C).", "Together these used 2.1 vCPU-hours."]}}